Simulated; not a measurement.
{"formula": "Fe2CoGaC", "space_group": "C2/m", "property": "electric field gradients and quadrupole couplings", "method": {"name": "r²SCAN", "program": "dft", "known_error": "In our tests on 74 crystals, none a known magnet or with a U, 83 quadrupole couplings lay typically 10% from the measured ones, but small ones can be far off, and in four salts with nearly degenerate d orbitals Fe's Mössbauer splittings were mostly 1.6 to 3 times too large."}, "notes": ["The gradients are for atoms at rest. Vzz is the tensor's principal value of largest size. A coupling is the size of eQVzz/h, for the isotope's tabulated quadrupole moment Q (Stone, IAEA, INDC(NDS)-0833, 2021).", "The gradients are those of the magnetic state, whose order, uneven filling of the orbitals or slight distortion can give a site a gradient or an asymmetry that the structure's symmetry forbids. Where it makes a site's atoms differ, the largest is given. An NQR line leaves out the hyperfine field of that order, which would split it.", "The remaining notes are on the crystal's structure and ground state.", "r²SCAN puts the magnetic metals Cr, Fe and Co too low in energy beside many of their compounds, so one that has been made can seem unstable, most of all where that element is among its competing phases.", "r²SCAN can give a metal moments that are too large, or that the real one lacks, and can choose the wrong order."], "caution": "Some of these results are doubtful; see the notes after them.", "structure": {"cell": {"a": 5.564, "b": 5.226, "c": 3.78, "beta": 91.55}, "sites": [["Fe", "4e", 0.25, 0.25, 0], ["Co", "2c", 0, 0, 0.5], ["Ga", "2d", 0, 0.5, 0.5], ["C", "2a", 0, 0, 0]], "relaxed_in": "r²SCAN", "starting_structure": "a calculated one from the Alexandria database"}, "values": {"sites": {"Fe": {"Vzz_1e21_V_per_m2": -9.84, "asymmetry": 0.24}, "Co": {"Vzz_1e21_V_per_m2": -6.46, "asymmetry": 0.58, "isotope": "59Co", "quadrupole_coupling_size_MHz": 65.6, "highest_NQR_line_MHz": 13.6}, "Ga": {"Vzz_1e21_V_per_m2": 2.12, "asymmetry": 0.29, "Vzz_axis": "at 90° to its shortest bond (to Co)", "isotope": "69Ga", "quadrupole_coupling_size_MHz": 8.76, "highest_NQR_line_MHz": 4.45}, "C": {"Vzz_1e21_V_per_m2": -0.3, "asymmetry": 0.43}}}, "ground_state": {"method": "r²SCAN", "program": "dft", "energy_above_hull_meV_per_atom": 202, "magnetic_order": "antiferromagnetic"}, "notes_on_the_results": {"notes": ["By Löwdin's projections, Ga's p orbital along the axis of Vzz holds 0.87 electrons, and the two across it 0.89 each on average. These counts move charge from anions to cations, so they compare only between sites with like neighbours, and to about 0.03 electron. In our tests an imbalance of under 0.2 electron followed the gradient poorly.", "At Fe, Co and C, a coarser mesh of k-points may change the gradient by up to a quarter, or by 0.04 × 10²¹ V/m² where it is small.", "The remaining notes are on the crystal's structure and ground state.", "The crystal's relaxation began in space group P4/mmm with 5 atoms in the primitive cell, and didn't keep that symmetry.", "Against the structure on which the magnetic orders were first compared, the lowest one's relaxation strains the crystal by up to 4.3%."]}, "run_times": {"this_property": ["r²SCAN single point with electric field gradients, 2 runs (10 atoms, spin-polarised): 1.7 min (12×12×12 k-mesh) and 3.4 min (3,840 k-points) on 16 vCPUs.", "r²SCAN single point (10 atoms, 800 k-points, spin-polarised): 98 s on 16 vCPUs (Intel Xeon).", "Together these used 1.8 vCPU-hours."]}}